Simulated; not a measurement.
{"series": "Ions by the loss of H from WHX5, in the gas", "what_changes": "the ligand X", "about": "These values are gathered from the members' own records, and the series may have further members that aren't given here. A pair of members is compared in the methods that have both. The methods disagree on it if two put it in opposite orders, each by more than any stated margin, and it's otherwise too close to tell if one is within that margin. Signs are counted likewise. A percentage is null where the mean size is within the margin. Agreement between methods doesn't show that they're right.", "quantities": [{"quantity": "the threshold at 0 K of dissociative attachment, with the electron on what is lost, in eV", "methods_and_checks": ["A threshold is the least energy that an electron has to bring for the parts at rest, with no barrier or resonance calculated, and a negative one means that the step gives out energy. Single points in PySCF, in a triple-zeta basis with diffuse functions (quadruple zeta for CCSD(T)), on ωB97X-D3(BJ) structures, with a shared spin–orbit shift and, unless the value is vertical, zero-point energy. A member may never have been made. Each ion has the lowest form that any start reached. Other isomers weren't searched for, and may lie lower. Thresholds of attachment aren't checked against measurements."], "members": [{"member": "e⁻ + WHEt5 → WEt5 + H⁻ (X = Et)", "note": "WHEt5 has 1 further W–H contact at a bonding distance (2.16 Å).", "ωB97M-V": 1.37, "PBE0-D3(BJ)": 1.45, "r²SCAN-D4": 1.47, "B2GP-PLYP-D3(BJ)": 1.59}, {"member": "e⁻ + WHF5 → WF5 + H⁻ (X = F)", "ωB97M-V": 1.15, "PBE0-D3(BJ)": 1.38, "r²SCAN-D4": 1.56, "B2GP-PLYP-D3(BJ)": 1.44, "CCSD(T)": 1.27}, {"member": "e⁻ + WHCl5 → WCl5 + H⁻ (X = Cl)", "ωB97M-V": 0.47, "PBE0-D3(BJ)": 0.72, "r²SCAN-D4": 0.76, "B2GP-PLYP-D3(BJ)": 0.82, "CCSD(T)": 0.63}], "agreement": {"margin": 0.05, "all methods": {"on_each_member's_sign": {"agree": 3, "disagree": 0}, "on_each_pair's_order": {"agree": 2, "disagree": 1}}, "PBE0-D3(BJ) against ωB97M-V": {"on_each_member's_sign": {"agree": 3, "disagree": 0}, "on_each_pair's_order": {"agree": 3, "disagree": 0}, "mean_difference": 0.187, "mean_absolute_difference_as_percent_of_the_mean_size": 18.7, "mean_absolute_difference_in_changes_between_members_as_percent_of_their_mean_size": 18.9}, "r²SCAN-D4 against ωB97M-V": {"on_each_member's_sign": {"agree": 3, "disagree": 0}, "on_each_pair's_order": {"agree": 2, "disagree": 1}, "mean_difference": 0.267, "mean_absolute_difference_as_percent_of_the_mean_size": 26.8, "mean_absolute_difference_in_changes_between_members_as_percent_of_their_mean_size": 34.4}, "B2GP-PLYP-D3(BJ) against ωB97M-V": {"on_each_member's_sign": {"agree": 3, "disagree": 0}, "on_each_pair's_order": {"agree": 3, "disagree": 0}, "mean_difference": 0.287, "mean_absolute_difference_as_percent_of_the_mean_size": 28.8, "mean_absolute_difference_in_changes_between_members_as_percent_of_their_mean_size": 14.4}, "CCSD(T) against ωB97M-V": {"on_each_member's_sign": {"agree": 2, "disagree": 0}, "on_each_pair's_order": {"agree": 1, "disagree": 0}, "mean_difference": 0.14, "mean_absolute_difference_as_percent_of_the_mean_size": 17.3, "mean_absolute_difference_in_changes_between_members_as_percent_of_their_mean_size": 5.9}}}, {"quantity": "the threshold at 0 K of dissociative ionisation, in eV", "methods_and_checks": ["A threshold is the least energy that an electron has to bring for the parts at rest, with no barrier or resonance calculated, and a negative one means that the step gives out energy. Single points in PySCF, in a triple-zeta basis with diffuse functions (quadruple zeta for CCSD(T)), on ωB97X-D3(BJ) structures, with a shared spin–orbit shift and, unless the value is vertical, zero-point energy. A member may never have been made. Each ion has the lowest form that any start reached. Other isomers weren't searched for, and may lie lower. The check that follows covers only the members that are marked as within it. On 16 measured thresholds of dissociative ionisation (of halomethanes, three hydrides and three carbonyls), ωB97M-V is off by a mean of 0.25 eV (2.1%), which passes the limit of 3% that was set beforehand, as do its trends."], "members": [{"member": "e⁻ + WHEt5 → WEt5⁺ + H + 2 e⁻ (X = Et)", "note": "WHEt5 has 1 further W–H contact at a bonding distance (2.16 Å). ", "ωB97M-V": 8.23, "PBE0-D3(BJ)": 7.96, "r²SCAN-D4": 7.98, "B2GP-PLYP-D3(BJ)": 8.0}, {"member": "e⁻ + WHF5 → WF5⁺ + H + 2 e⁻ (X = F)", "ωB97M-V": 11.09, "PBE0-D3(BJ)": 10.97, "r²SCAN-D4": 10.94, "B2GP-PLYP-D3(BJ)": 10.94, "CCSD(T)": 11.1}, {"member": "e⁻ + WHCl5 → WCl5⁺ + H + 2 e⁻ (X = Cl)", "ωB97M-V": 10.06, "PBE0-D3(BJ)": 9.85, "r²SCAN-D4": 9.77, "B2GP-PLYP-D3(BJ)": 9.73, "CCSD(T)": 9.97}], "agreement": {"margin": 0.05, "all methods": {"on_each_member's_sign": {"agree": 3, "disagree": 0}, "on_each_pair's_order": {"agree": 3, "disagree": 0}}, "PBE0-D3(BJ) against ωB97M-V": {"on_each_member's_sign": {"agree": 3, "disagree": 0}, "on_each_pair's_order": {"agree": 3, "disagree": 0}, "mean_difference": -0.2, "mean_absolute_difference_as_percent_of_the_mean_size": 2.0, "mean_absolute_difference_in_changes_between_members_as_percent_of_their_mean_size": 5.2}, "r²SCAN-D4 against ωB97M-V": {"on_each_member's_sign": {"agree": 3, "disagree": 0}, "on_each_pair's_order": {"agree": 3, "disagree": 0}, "mean_difference": -0.23, "mean_absolute_difference_as_percent_of_the_mean_size": 2.3, "mean_absolute_difference_in_changes_between_members_as_percent_of_their_mean_size": 4.9}, "B2GP-PLYP-D3(BJ) against ωB97M-V": {"on_each_member's_sign": {"agree": 3, "disagree": 0}, "on_each_pair's_order": {"agree": 3, "disagree": 0}, "mean_difference": -0.237, "mean_absolute_difference_as_percent_of_the_mean_size": 2.4, "mean_absolute_difference_in_changes_between_members_as_percent_of_their_mean_size": 6.3}, "CCSD(T) against ωB97M-V": {"on_each_member's_sign": {"agree": 2, "disagree": 0}, "on_each_pair's_order": {"agree": 1, "disagree": 0}, "mean_difference": -0.04, "mean_absolute_difference_as_percent_of_the_mean_size": 0.5, "mean_absolute_difference_in_changes_between_members_as_percent_of_their_mean_size": 9.7}}}, {"quantity": "the threshold at 0 K of dissociative attachment, with the electron on what remains, in eV", "methods_and_checks": ["A threshold is the least energy that an electron has to bring for the parts at rest, with no barrier or resonance calculated, and a negative one means that the step gives out energy. Single points in PySCF, in a triple-zeta basis with diffuse functions (quadruple zeta for CCSD(T)), on ωB97X-D3(BJ) structures, with a shared spin–orbit shift and, unless the value is vertical, zero-point energy. A member may never have been made. Each ion has the lowest form that any start reached. Other isomers weren't searched for, and may lie lower. Thresholds of attachment aren't checked against measurements."], "members": [{"member": "e⁻ + WHEt5 → WEt5⁻ (rearranged) + H (X = Et)", "note": "WHEt5 has 1 further W–H contact at a bonding distance (2.16 Å). WEt5⁻ has 1 stretched or broken C–H bond (3.54 Å), 1 stretched or broken C–C bond (3.39 Å), 1 new C–C contact at a bonding distance (1.53 Å) and 1 new C–H contact at a bonding distance (1.11 Å). So this value isn't comparable with an intact ion's.", "ωB97M-V": 1.1, "PBE0-D3(BJ)": 1.25, "r²SCAN-D4": 1.45, "B2GP-PLYP-D3(BJ)": 1.35}, {"member": "e⁻ + WHF5 → WF5⁻ + H (X = F)", "ωB97M-V": -0.44, "PBE0-D3(BJ)": -0.28, "r²SCAN-D4": 0.11, "B2GP-PLYP-D3(BJ)": -0.33, "CCSD(T)": -0.41}, {"member": "e⁻ + WHCl5 → WCl5⁻ + H (X = Cl)", "ωB97M-V": -2.34, "PBE0-D3(BJ)": -1.99, "r²SCAN-D4": -1.68, "B2GP-PLYP-D3(BJ)": -1.94, "CCSD(T)": -2.1}], "agreement": {"margin": 0.05, "all methods": {"on_each_member's_sign": {"agree": 2, "disagree": 1}, "on_each_pair's_order": {"agree": 3, "disagree": 0}}, "PBE0-D3(BJ) against ωB97M-V": {"on_each_member's_sign": {"agree": 3, "disagree": 0}, "on_each_pair's_order": {"agree": 3, "disagree": 0}, "mean_difference": 0.22, "mean_absolute_difference_as_percent_of_the_mean_size": 17.0, "mean_absolute_difference_in_changes_between_members_as_percent_of_their_mean_size": 5.8}, "r²SCAN-D4 against ωB97M-V": {"on_each_member's_sign": {"agree": 2, "disagree": 1}, "on_each_pair's_order": {"agree": 3, "disagree": 0}, "mean_difference": 0.52, "mean_absolute_difference_as_percent_of_the_mean_size": 40.2, "mean_absolute_difference_in_changes_between_members_as_percent_of_their_mean_size": 9.0}, "B2GP-PLYP-D3(BJ) against ωB97M-V": {"on_each_member's_sign": {"agree": 3, "disagree": 0}, "on_each_pair's_order": {"agree": 3, "disagree": 0}, "mean_difference": 0.253, "mean_absolute_difference_as_percent_of_the_mean_size": 19.6, "mean_absolute_difference_in_changes_between_members_as_percent_of_their_mean_size": 8.4}, "CCSD(T) against ωB97M-V": {"on_each_member's_sign": {"agree": 2, "disagree": 0}, "on_each_pair's_order": {"agree": 1, "disagree": 0}, "mean_difference": 0.135, "mean_absolute_difference_as_percent_of_the_mean_size": 9.7, "mean_absolute_difference_in_changes_between_members_as_percent_of_their_mean_size": 11.1}}}]}